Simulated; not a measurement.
{"formula": "La2MoSiO8", "space_group": "P2_1/c", "property": "lattice thermal conductivity", "of": {"temperature_K": 300}, "method": {"name": "the phonons' Boltzmann equation with three-phonon, four-phonon and isotope scattering, and wave-like tunnelling between branches, on forces from r²SCAN", "program": "The DFT code, phono3py 4.13 and FourPhonon 1.3, with our own scripts for the force constants", "known_error": "In our test of r²SCAN near 300 K on 44 crystals that are bonded in three dimensions, it lay typically 13% above single crystals' measured values and 50% above polycrystals', and one in ten was off by a factor of 2."}, "notes": ["The crystal is taken as perfectly ordered, and any mixing of its elements on one kind of site, as in a solid solution, would usually lower the conductivity, and greatly if their masses differ widely.", "The conductivity is a mean over directions, for the perfect lattice as it is at 0 K, whether or not that survives to this temperature.", "The force constants were fitted to the forces in 70 randomly displaced supercells, with Born charges found by perturbation theory with r²SCAN.", "The strongest bonds set the cubic forces' share, which says little of a loosely held atom.", "The carriers' medians are weighted by the heat that each mode carries, and that of the free path needn't be the product of the other two. These medians follow whichever modes still carry the heat, so more scattering can raise them.", "Branches are counted from the lowest at each wavevector.", "The phonons' mesh has 63 wavevectors, and a listed mode's share of the heat is that of all its equivalent wavevectors together. The modes nearest Γ also stand for the longer waves that the mesh misses, so their shares, and those of the lowest frequencies, depend on the mesh.", "Tunnelling between branches is in the conductivity, and is left out of the shares of the heat and of the medians.", "An element's sites are numbered in the order in which the structure lists them.", "Wavevectors q are in the reciprocal axes of the conventional cell.", "The remaining notes are on the crystal's structure and ground state.", "In a wide-gap oxide of Ti, V, Nb, Ta, Mo or W, the gap in r²SCAN is typically 0 to 15% below the measured edge of absorption, by our tests."], "structure": {"cell": {"a": 10.349, "b": 11.941, "c": 5.195, "beta": 90.8}, "sites": [["La", "4e", 0.099, 0.1284, 0.0058], ["La", "4e", 0.3361, 0.625, 0.5069], ["Mo", "4e", 0.3787, 0.1296, 0.5006], ["Si", "4e", 0.1268, 0.6165, 0.0102], ["O", "4e", 0.0017, 0.6869, 0.9024], ["O", "4e", 0.0858, 0.5557, 0.2797], ["O", "4e", 0.181, 0.5334, 0.7848], ["O", "4e", 0.2509, 0.6951, 0.0953], ["O", "4e", 0.2577, 0.211, 0.3416], ["O", "4e", 0.3082, 0.0576, 0.7604], ["O", "4e", 0.4513, 0.0439, 0.2629], ["O", "4e", 0.4967, 0.7114, 0.8539]], "relaxed_in": "r²SCAN", "starting_structure": "a calculated one from the Open Quantum Materials Database"}, "values": {"conductivity_W_per_m_K": 1.6, "conductivity_by_axis_W_per_m_K": {"a": 1.6, "b": 1.5, "c": 1.8}, "isotopically_pure_conductivity_W_per_m_K": 1.6, "conductivity_in_100_nm_grains_W_per_m_K": 1.5, "conductivity_by_axis_within_one_100_nm_grain_W_per_m_K": {"a": 1.4, "b": 1.4, "c": 1.7}, "frequency_below_which_heat_is_carried_in_100_nm_grains_cm-1": {"50%": 55, "90%": 295}, "percent_of_heat_by_the_lowest_three_branches_in_100_nm_grains": 53, "lattice_thermal_diffusivity_mm2_per_s": 0.72, "isochoric_heat_capacity_MJ_per_m3_K": 2.28, "heat_carriers": {"median_free_path_nm": 10, "median_speed_km_per_s": 2.4, "median_lifetime_ps": 3.8, "percent_of_heat_capacity_that_carries_half_the_heat": 0.77}, "frequency_below_which_heat_is_carried_cm-1": {"50%": 51, "90%": 254}, "percent_of_heat_by_frequency_cm-1": {"0 to 50": 50, "50 to 100": 27, "100 to 150": 6, "150 to 200": 4, "200 to 250": 3, "250 to 300": 2, "300 to 350": 2, "350 to 400": 2, "over 400": 5}, "percent_of_heat_by_branch": {"1": 27, "2": 23, "3": 9, "4": 3, "5": 2, "6": 3, "7 to 144": 33}, "modes_that_carry_the_most_heat": [{"branch": 1, "at": "q = (0, 0, 1/7)", "equivalent_wavevectors": 2, "frequency_cm-1": 25, "speed_km_per_s": 3.9, "lifetime_ps": 10, "percent_of_heat": 5.0}, {"branch": 2, "at": "q = (0, 1/3, 0)", "equivalent_wavevectors": 2, "frequency_cm-1": 28, "speed_km_per_s": 2.8, "lifetime_ps": 16, "percent_of_heat": 4.4}, {"branch": 2, "at": "q = (1/3, 0, 0)", "equivalent_wavevectors": 2, "frequency_cm-1": 30, "speed_km_per_s": 3.7, "lifetime_ps": 7.3, "percent_of_heat": 4.2}, {"branch": 3, "at": "q = (1/3, 0, 0)", "equivalent_wavevectors": 2, "frequency_cm-1": 55, "speed_km_per_s": 4.3, "lifetime_ps": 4.8, "percent_of_heat": 3.6}, {"branch": 1, "at": "q = (1/3, 0, 1/7)", "equivalent_wavevectors": 2, "frequency_cm-1": 38, "speed_km_per_s": 3.6, "lifetime_ps": 8.7, "percent_of_heat": 3.4}, {"branch": 2, "at": "q = (0, 0, 1/7)", "equivalent_wavevectors": 2, "frequency_cm-1": 26, "speed_km_per_s": 2.8, "lifetime_ps": 13, "percent_of_heat": 3.3}, {"branch": 1, "at": "q = (0, 1/3, 0)", "equivalent_wavevectors": 2, "frequency_cm-1": 24, "speed_km_per_s": 2.6, "lifetime_ps": 13, "percent_of_heat": 3.1}, {"branch": 1, "at": "q = (1/3, 1/3, 0)", "equivalent_wavevectors": 4, "frequency_cm-1": 37, "speed_km_per_s": 2.5, "lifetime_ps": 7.2, "percent_of_heat": 2.8}], "heat_capacity_weighted_anharmonic_linewidth_percent_of_frequency": 2.8, "cubic_forces_at_classical_thermal_displacements_percent_of_harmonic": 14, "four_phonon_percent_of_heat_carrying_phonons_scattering": 9, "tunnelling_percent_of_conductivity": 33}, "ground_state": {"method": "r²SCAN", "program": "dft", "energy_above_hull_meV_per_atom": 0, "magnetic_order": "none"}, "notes_on_the_results": {"notes": ["The conductivity would be 7% higher without four-phonon scattering, and unchanged in the relaxation-time approximation.", "Our own correction for the longest sound waves, which phono3py's mesh samples poorly, gives 14% of the conductivity.", "The grains' walls are taken to scatter every phonon. The conductivity in grains includes 0.53 W/(m K) of tunnelling, which was calculated again with the walls' scattering added to the modes' widths. The values by axis within one grain include tunnelling.", "Tunnelling isn't calculated again for the mean values without four-phonon scattering and with one isotope of each element, but is held at 0.53 W/(m K).", "By the fitted force constants, the lowest optical mode at Γ is 63 cm⁻¹, with 66% of its kinetic energy on La (37% on La2 and 29% on La1), 17% on O and 15% on Mo; and the lowest mode of the waves that double the cell, at q = (0, 1/2, 0), is 37 cm⁻¹, moving the atoms mostly along a, with 55% of its kinetic energy on La (29% on La2 and 27% on La1), 22% on O and 18% on Mo. Under 40 cm⁻¹ the fit can be off by tens of cm⁻¹, and can hide a weak instability. A mode can be low because its atoms are heavy, so these shares needn't show which atom is held most loosely.", "A separate calculation of its harmonic spectrum, by frozen waves, found no imaginary mode at its own wavevectors."]}, "run_times": {"this_property": ["Drawing of randomly displaced supercells: 9 s on 4 vCPUs (AMD EPYC).", "r²SCAN single point, 74 runs: from 10 s (144 atoms, 2 k-points) to 2.3 min (240 atoms, 2 k-points) on 16 vCPUs, summing to 53 min.", "r²SCAN DFPT permittivity and Born charges with their ground state (48 atoms, 20 k-points, further k-points of its own for the field's response): 42 s on 16 vCPUs (Intel Xeon).", "phono3py and FourPhonon, phonon Boltzmann transport with three-phonon scattering and randomly sampled four-phonon processes, after a fit of force constants to given forces (48 atoms, 63 three-phonon q-points): 16 min on 16 vCPUs (AMD EPYC).", "Together these used 18 vCPU-hours."]}}